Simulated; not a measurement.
{"material": "amorphous Ta₅₂Si₃₃Nb₁₅ oxide", "nominal_atomic_percent": {"Nb": 4.5, "O": 70.01, "Si": 9.9, "Ta": 15.59}, "how_its_cells_were_made": "The learned potential PET-MAD-S 1.6 cooled 6 melts of about 100 atoms (starting temperature 4300 to 4500 K) at 94 to 99 K/ps, with its pressure corrected to DFT's, to 45% of their starting temperature, and then to 300 K in a few ps. VASP, in r²SCAN+rVV10 without spin, then relaxed each glass's atoms and volume at 0 K. Springs kept the hot anions from pairing. So fast a quench leaves more disorder than a real glass has, and the composition may really crystallise or unmix.", "cell": "Number 3 of 6. One cell's values scatter about the glass's.", "atoms_in_the_cell": {"Nb": 4, "O": 70, "Si": 10, "Ta": 16}, "structure": {"method": "A learned potential's quench, last relaxed in r²SCAN+rVV10 by our DFT code.", "cubic_cell_side_angstrom": 11.458, "positions_angstrom": {"Nb": [[0.39, 6.81, 10.91], [7.04, 2.3, 3.73], [3.74, 6.35, 1.12], [8.87, 1.46, 0.63]], "O": [[8.59, 0.01, 11.0], [1.83, 3.58, 4.57], [7.35, 5.81, 4.13], [11.0, 10.92, 10.38], [5.54, 9.61, 0.88], [8.65, 1.55, 7.17], [10.89, 3.31, 5.81], [2.09, 6.82, 0.04], [1.03, 8.22, 3.43], [8.18, 3.05, 4.95], [7.06, 7.09, 9.55], [6.54, 9.71, 9.9], [6.7, 0.59, 4.5], [6.44, 3.7, 2.39], [10.85, 8.37, 11.3], [11.24, 5.17, 4.05], [7.92, 1.43, 2.26], [3.93, 10.22, 10.31], [9.06, 9.0, 9.25], [6.78, 9.03, 3.31], [4.75, 10.43, 5.73], [7.42, 2.45, 11.25], [6.05, 2.07, 9.02], [2.55, 2.41, 2.2], [0.44, 10.52, 4.47], [3.53, 4.59, 0.85], [5.37, 5.12, 9.37], [0.34, 7.78, 6.14], [1.03, 5.27, 6.45], [4.82, 6.97, 11.09], [5.78, 0.43, 11.14], [3.72, 0.91, 8.76], [9.51, 0.58, 4.89], [11.13, 5.22, 10.2], [2.73, 8.3, 6.8], [9.86, 9.86, 3.17], [3.33, 8.53, 1.79], [9.73, 9.55, 5.81], [9.81, 7.51, 3.81], [5.4, 8.64, 7.79], [5.18, 2.5, 4.13], [1.7, 10.84, 9.05], [3.68, 8.6, 4.15], [4.7, 2.71, 11.17], [5.53, 7.37, 5.42], [7.71, 10.33, 7.39], [0.86, 7.24, 8.99], [5.05, 1.48, 6.63], [1.54, 3.43, 10.82], [2.76, 6.34, 2.85], [3.23, 5.92, 7.9], [10.29, 0.56, 1.68], [8.26, 4.88, 6.78], [2.62, 0.92, 11.14], [11.2, 6.1, 1.26], [10.17, 2.71, 11.33], [10.06, 3.53, 8.44], [6.85, 5.41, 0.15], [0.39, 1.67, 9.17], [4.61, 11.08, 3.09], [0.49, 1.64, 3.57], [8.47, 6.89, 1.91], [7.71, 7.53, 6.88], [3.95, 3.4, 8.03], [8.95, 4.47, 2.25], [10.74, 11.18, 7.78], [5.44, 6.52, 2.18], [2.92, 1.17, 4.55], [8.5, 9.31, 0.92], [5.52, 5.1, 6.75]], "Si": [[0.24, 0.08, 9.05], [5.45, 10.33, 10.88], [4.51, 4.92, 8.01], [2.98, 11.44, 9.85], [2.56, 7.91, 3.14], [2.0, 2.2, 3.73], [0.55, 4.34, 5.21], [6.03, 1.94, 10.64], [6.05, 6.16, 10.4], [4.71, 1.97, 8.1]], "Ta": [[7.0, 5.39, 2.07], [8.48, 8.66, 2.64], [11.09, 8.77, 4.73], [11.2, 3.31, 9.95], [9.22, 3.28, 6.7], [4.45, 8.68, 6.17], [10.71, 0.22, 3.53], [1.62, 6.85, 7.36], [10.11, 5.83, 2.68], [9.59, 9.75, 10.81], [4.79, 0.78, 4.9], [2.93, 2.71, 0.38], [4.96, 9.39, 2.64], [9.19, 11.18, 6.69], [7.21, 8.65, 8.42], [6.94, 6.08, 5.93]]}}, "density": {"method": "The volume that VASP's r²SCAN+rVV10 gave after the learned potential's quench.", "known_error": "It was 4% from the measured density (root mean square) in 45 oxide glasses and dense films.", "g_per_cm3": 5.15}, "thermal_conductivity": {"method": "Calculated by the harmonic theory of Allen and Feldman, in r²SCAN+rVV10 without spin, by our plane-wave PAW DFT code. That relaxed the cell's atoms again at its volume, to 0.003 eV/Å, and found its force constants by perturbation theory, at 500 eV and Γ. They were interpolated to 4×4×4 wavevectors, with the long-ranged forces of the Born charges. A mode's diffusivity sums its couplings to the others by the heat flux, and we gave that sum's delta function a Gaussian's standard deviation of 1.2 meV, which is four spacings of the lower half of the modes. The modes have Bose–Einstein statistics, and the structure is frozen at every temperature. Anharmonicity, the long free paths of sound waves, any electrons' heat and a film's interfaces are left out.", "known_error": "It usually reads low, and it failed its check on films. For about 55 bulk oxide glasses at room temperature, it gave a median 0.8 of the measured value, and 0.65 to 1.1 for eight in ten. About a quarter of those were measured as diffusivities, which we multiplied by our own heat capacities. For 19 oxide and nitride films the median was 0.8 too, but that range was 0.5 to 1.6, and it predicted the changes between one laboratory's films no better than assuming none. In–Zn and In–Ga–Zn oxides read 0.45 to 0.75, and no oxide of Hf or Zr could be checked. Other temperatures are nearly unchecked, and the cold values can be much lower still, as Si₃N₄'s was at 100 K.", "cautions": ["Some of these results are doubtful; see the notes after them."], "at_300_k_w_per_m_k": 0.698, "along_x_y_and_z_at_300_k_w_per_m_k": [0.65, 0.681, 0.764], "by_temperature_w_per_m_k": {"100 K": 0.395, "150 K": 0.515, "200 K": 0.595, "250 K": 0.654, "300 K": 0.698, "400 K": 0.76, "500 K": 0.798, "600 K": 0.823}, "notes_on_the_results": {"cautions": ["In this cell, some interpolated modes away from Γ are imaginary, and are left out."]}}, "dielectric_response": {"method": "Perturbation theory in r²SCAN+rVV10 by our DFT code, on a shifted 2×2×2 mesh, with the ions' part from the harmonic modes at Γ. One soft mode can dominate that part in a cell.", "known_error": "These weren't themselves checked against measurements. In 356 oxide cells both constants were a median 2% above those of a method in VASP, whose static constant erred by about 25% against measured oxides. That one was 1.6 to 1.8 times too high for five of nine films with much La or Zr, and only 0.4 to 0.6 of the four highest measured constants, those of Nb₂O₅, SrTa₂O₆, LaLuO₃ and a bismuth borate.", "electronic_dielectric_constant": 3.45, "static_dielectric_constant": 12.7, "mean_born_charges_e": {"Nb": 6.13, "O": -2.25, "Si": 3.85, "Ta": 5.88}}, "run_times": ["r²SCAN+rVV10 relaxation, perturbation theory with a field and Allen–Feldman sums in our DFT code (100 atoms): 525 s on 16 vCPUs (AMD EPYC)."]}